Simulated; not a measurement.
{"formula": "C14H20N2NiO8S2", "space_group": "P-1", "property": "band gap", "method": {"name": "HSE06, without phonons or spin–orbit coupling", "program": "dft", "known_error": "In our tests on 44 magnetic insulators of 3d metals, HSE06 missed the measured gap, mostly an edge of absorption, by 0.7 eV on average, and was usually too wide."}, "notes": ["The least direct gap is taken within one spin.", "Excitations within a partly filled d shell can absorb light far below this gap.", "Coordinates of k are in the reciprocal axes of the conventional cell.", "The remaining notes are on the crystal's structure and ground state.", "r²SCAN+rVV10 can choose the wrong magnetic order, or give one to a crystal that really has none."], "caution": "The crystal's structure or ground state is in some doubt; see the notes after the results.", "structure": {"cell": {"a": 6.234, "b": 6.768, "c": 11.776, "alpha": 93.06, "beta": 103.23, "gamma": 115.95}, "sites": [["N", "2i", 0.2147, 0.1223, 0.1709], ["H", "2i", 0.0865, 0.9768, 0.7613], ["H", "2i", 0.0764, 0.6861, 0.9123], ["H", "2i", 0.1204, 0.342, 0.8946], ["H", "2i", 0.162, 0.1336, 0.4481], ["H", "2i", 0.183, 0.643, 0.6767], ["H", "2i", 0.2815, 0.7932, 0.0349], ["H", "2i", 0.3457, 0.2888, 0.9071], ["H", "2i", 0.3909, 0.0878, 0.6235], ["H", "2i", 0.4223, 0.3618, 0.634], ["H", "2i", 0.4612, 0.7645, 0.8794], ["Ni", "1a", 0, 0, 0], ["C", "2i", 0.1149, 0.0972, 0.2619], ["C", "2i", 0.255, 0.1587, 0.3792], ["C", "2i", 0.3188, 0.6794, 0.2273], ["C", "2i", 0.3822, 0.7174, 0.6903], ["C", "2i", 0.4754, 0.7353, 0.3563], ["C", "2i", 0.463, 0.217, 0.1957], ["C", "2i", 0.4862, 0.749, 0.5949], ["O", "2i", 0.0861, 0.5725, 0.2035], ["O", "2i", 0.1906, 0.8292, 0.9647], ["O", "2i", 0.2258, 0.2923, 0.9472], ["O", "2i", 0.4419, 0.7501, 0.1544], ["S", "2i", 0.2788, 0.6715, 0.454]], "relaxed_in": "r²SCAN+rVV10", "starting_structure": "a measured one from the Crystallography Open Database"}, "values": {"band_gap_eV": 3.92, "gap_type": "between opposite spins", "valence_top_at": "Γ", "conduction_bottom_at": "zone-boundary point k = (0.5, 0, 0)", "least_direct_gap_eV": 3.99, "least_direct_gap_at": "zone-boundary point k = (0.5, 0, −0.5)"}, "ground_state": {"method": "r²SCAN+rVV10", "program": "dft", "energy_above_hull_meV_per_atom": 162, "band_gap_eV": 2.69, "magnetic_order": "ferromagnetic", "kind_of_order_is_decided_in_this_method": false}, "notes_on_the_results": {"notes": ["The valence top is in the minority spin, and the conduction bottom in the other.", "The remaining notes are on the crystal's structure and ground state.", "Its volume ends 6% smaller than in the measured structure from which it began. The calculation leaves out thermal and zero-point expansion.", "The magnetic order is undecided, since the lowest states are too close to rank with confidence.", "The gap depends on the order: in r²SCAN+rVV10 and on the same k-points, another state, with opposed spins and no net moment, has a gap that is 0.06 eV wider."]}, "run_times": {"this_property": ["HSE06 single point with band energies (47 atoms, 18 k-points, bands at 7 k-points, spin-polarised): 41 s on 16 vCPUs (AMD EPYC)."]}}